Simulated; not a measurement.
{"fragment": "Ti(cyclo[CCHCHCHCHCH])", "formula": "TiC6H5", "face": "C49-TiSi₂(021)", "about": "Part of a network of reactions for the thermal atomic layer deposition of TiSi2 on itself. The slab was cut from the crystal at rev-vdW-DF2's lattice (a = 3.537, b = 13.585, c = 3.572 Å), and is 8.6 Å thick, with its lowest 56% of atoms held and Si outermost. In rev-vdW-DF2 it had the lowest surface energy, by only 0.1%, of 34 endings of 9 low-index faces that aren't polar, each in its smallest cell, at chemical potentials midway between those of the film's equilibria with its two neighbouring solids. In rev-vdW-DF2's tests of this slab with Cl, CO and an adatom, a finer k-mesh than the energies' moved an energy of adsorption by up to 0.010 eV (0.7%), a wider cell (where the site was the same) by 0.01 eV (0.8%), and more held layers by 0.04 eV (3.3%), where the percentages are of those energies' mean size. By rev-vdW-DF2's static energies this ending would take up more Si even at the film's Si-poor limit, so a lone fragment here binds to a face that would probably be partly covered. The solid TiSi2 of a cycle's reactions is the usual form, against which this one's static energy is -0.015 eV an atom in rev-vdW-DF2. The film is taken to be this form of the crystal, though it may grow in another, or be amorphous.", "method": "Plane-wave PAW DFT. rev-vdW-DF2 made the structures and vibrations, from starts that learned potentials proposed, and r²SCAN+rVV10, optB88-vdW and RPBE are single points on those structures. optB88-vdW is close kin to rev-vdW-DF2, so their agreement shows little, and RPBE has no dispersion, so it binds large fragments too weakly. A star marks what is adsorbed. Each fragment is alone in its cell on a clean face, where a film that grows is crowded and rough. Energies are electronic, with no zero-point energy unless they say so. The slab is Ti30Si60, with its lowest 50 atoms held, in a cell of 1.36 nm² by 25 Å, with a dipole correction. Its k-mesh is 2×2 shifted for structures and 3×3 for energies, which are extrapolated from a Gaussian smearing of 0.2 eV. Each energy had a search for lower electronic states. rev-vdW-DF2's also tested for a magnet, and the other methods have spin only where it found one. Free molecules and solids were relaxed in rev-vdW-DF2 too, in cells and meshes of their own, and each method has one cutoff for them and the slab. Atoms count as bonded within 1.22 times the sum of their covalent radii plus 0.1 Å, and hollows of different stacking aren't told apart. Wavenumbers are with the slab held still, so by the reduced mass the stretch of a bond to one of its atoms is too low, by up to about half where that atom is much the lighter.", "search": "The learned potential PET-MAD relaxed 112 starts, which were made by docking it at random sites. It then tried 96 changes to the lowest. Another learned potential relaxed 144 more starts. DFT relaxed 4 of the proposed structures.", "known_errors": ["Against 9 binding energies of H, O and small molecules on Ru, Rh and Ir, derived from measurements, the mean absolute error was 0.33 eV (29% of the mean size) in rev-vdW-DF2, 0.49 (43%) in r²SCAN+rVV10, 0.33 (29%) in optB88-vdW and 0.29 (25%) in RPBE. In rev-vdW-DF2, all of them were too strong. RPBE's error is mostly that of NH₃ and two alkanes, which it binds too weakly or not at all. In rev-vdW-DF2, 7 differences between them of over 0.2 eV (0.61 on average) were 25% off, and 100% had the right sign. So rev-vdW-DF2 missed our pass mark (0.2 eV and 25%, with differences under 50% off and 85% right in sign). Trends between faces are barely tested. No measured case had a halogen, a precursor or a large ligand, or was on Mo or a compound.", "In all 26 whole reactions that were checked against tabulated enthalpies (of metal halides, carbonyls and RuO₄), all four methods put the way from the gaseous precursor to the film too far uphill, by a mean 1.6 to 1.9 eV a molecule (47% to 57% of the mean size). Their spread doesn't show this error, and how it's shared among the steps is unknown.", "A random 75 early fragments were searched again, about three times as hard and from another seed. In rev-vdW-DF2 that found a state over 0.1 eV lower (3% of a mean formation energy) in 6 of them, by at most 0.8 eV. The larger ones among them had had about 50 to 65 starts on PET-MAD, where later ones have 112."], "first_starts_that_became_something_else_on_PET-MAD": {"TiH(cyclo[CCCHCHCHCH])*": 10}, "formation_energy_eV": {"reaction": "Ti(solid) + 6 CH4(g) → Ti(cyclo[CCHCHCHCHCH])* + 9.5 H2(g)", "rev-vdW-DF2": 4.51, "r²SCAN+rVV10": 5.21, "optB88-vdW": 4.51, "RPBE": 6.2, "range": "1.69 eV, 33% of their mean size (0.70 eV without RPBE)", "signs": "agree"}, "in_rev-vdW-DF2": {"bonded": "Ti to 4 Si and 2 Ti; C to 1 Si", "bonds_to_the_slab_Å": {"Ti1–Si(s)": [2.5, 2.51, 2.65, 2.98], "Ti1–Ti(s)": [2.88, 2.88], "C2–Si(s)": [1.93]}, "own_bonds_Å": {"Ti1–C2": 2.34, "Ti1–C3": 2.38, "C2–C3": 1.42, "Ti1–C5": 2.42, "C3–C5": 1.42, "Ti1–C7": 2.43, "C5–C7": 1.41, "Ti1–C9": 2.42, "C7–C9": 1.41, "Ti1–C11": 2.38, "C2–C11": 1.42, "C9–C11": 1.42}, "bader_charge_e": 0.14, "bader_charges_e": {"Ti1": 1.12, "C2": -0.68, "C3": -0.13, "C5": -0.1, "C7": -0.1, "C9": -0.1, "C11": -0.13}, "work_function_eV": {"clean": 4.95, "with_it": 4.29}, "d_band_centre_of_the_bonded_atoms_when_clean_eV": 1.01, "largest_move_of_a_slab_atom_Å": 0.19, "poses_and_their_eV_above_it_on_the_structures_mesh": [["Ti to 3 Si and 3 Ti; C to 1 Si; C to 1 Ti", -0.01], ["Ti to 4 Si and 2 Ti; C to 1 Si", 0.0], ["Ti to 4 Si and 2 Ti; C to 1 Si", 0.17], ["Ti to 4 Si and 1 Ti; C to 1 Si", 0.57]], "structure_Å": "Ti1 0.00 0.00 0.71; C2 1.33 1.53 1.88; C3 -0.02 1.83 2.23; H4 -0.44 2.80 1.98; C5 -0.87 0.85 2.79; H6 -1.92 1.09 2.99; C7 -0.39 -0.45 3.06; H8 -1.06 -1.22 3.43; C9 0.96 -0.75 2.79; H10 1.35 -1.75 2.98; C11 1.81 0.24 2.23; H12 2.84 -0.04 1.97; Si(s) -0.31 -0.35 -1.90; Ti(s) 2.24 -0.16 -1.10; Ti(s) -0.47 2.20 -1.10; Si(s) 0.54 -2.24 -0.28; Si(s) -2.29 0.22 -0.28; Si(s) 1.92 2.22 0.18"}, "run_times": ["a search for a fragment's poses with the learned potential PET-MAD (102 atoms): 783 s on 16 vCPUs (AMD EPYC).", "relaxations with a learned potential, and not DFT (102 atoms): 21 s on one shared H100.", "rev-vdW-DF2 relaxation of a slab, 5 runs (90 to 102 atoms): 52 to 655 s each on 16 vCPUs (AMD EPYC, Intel Xeon).", "rev-vdW-DF2 single point on a slab, with a search for lower electronic states, 4 runs (90 to 102 atoms): 31 to 504 s each on 16 vCPUs (AMD EPYC, Intel Xeon).", "r²SCAN+rVV10 single point on a slab, with a search for lower electronic states, 2 runs (90 to 102 atoms): 119 to 237 s each on 16 vCPUs (AMD EPYC, Intel Xeon).", "optB88-vdW single point on a slab, with a search for lower electronic states, 2 runs (90 to 102 atoms): 33 to 168 s each on 16 vCPUs (AMD EPYC, Intel Xeon).", "RPBE single point on a slab, with a search for lower electronic states, 2 runs (90 to 102 atoms): 44 to 71 s each on 16 vCPUs (AMD EPYC, Intel Xeon).", "rev-vdW-DF2 force constants of an adsorbate by finite differences in the DFT code, 2 runs (102 atoms): 1,112 to 1,172 s each on 16 vCPUs (Intel Xeon)."]}